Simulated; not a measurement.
{"formula": "ScTiZn2", "space_group": "P4/mmm", "property": "electric field gradients and quadrupole couplings", "method": {"name": "r²SCAN", "program": "dft", "known_error": "In our tests on 74 crystals, none a known magnet or with a U, 83 quadrupole couplings lay typically 10% from the measured ones, but small ones can be far off, and in four salts with nearly degenerate d orbitals Fe's Mössbauer splittings were mostly 1.6 to 3 times too large."}, "notes": ["The gradients are for atoms at rest. Vzz is the tensor's principal value of largest size. A coupling is the size of eQVzz/h, for the isotope's tabulated quadrupole moment Q (Stone, IAEA, INDC(NDS)-0833, 2021).", "The gradients are those of the magnetic state, whose order, uneven filling of the orbitals or slight distortion can give a site a gradient or an asymmetry that the structure's symmetry forbids. Where it makes a site's atoms differ, the largest is given. An NQR line leaves out the hyperfine field of that order, which would split it.", "The remaining notes are on the crystal's structure and ground state.", "r²SCAN can give a metal moments that are too large, or that the real one lacks, and can choose the wrong order."], "caution": "Some of these results are doubtful; see the notes after them.", "values": {"sites": {"Sc": {"Vzz_1e21_V_per_m2": -1.59, "asymmetry": 0.25, "Vzz_axis": "along c (towards a neighbouring Ti)", "isotope": "45Sc", "quadrupole_coupling_size_MHz": 8.46, "highest_NQR_line_MHz": 1.8}, "Ti": {"Vzz_1e21_V_per_m2": -0.84, "asymmetry": 0.24, "isotope": "49Ti", "quadrupole_coupling_size_MHz": 5.01, "highest_NQR_line_MHz": 1.07}, "Zn": {"Vzz_1e21_V_per_m2": -0.43, "asymmetry": 0.19, "isotope": "67Zn", "quadrupole_coupling_size_MHz": 1.27, "highest_NQR_line_MHz": 0.378}}}, "structure": {"cell": {"a": 3.271, "c": 6.312}, "sites": [["Sc", "1a", 0, 0, 0], ["Ti", "1b", 0, 0, 0.5], ["Zn", "2h", 0.5, 0.5, 0.2683]], "relaxed_in": "r²SCAN", "starting_structure": "a calculated one from the Alexandria database"}, "ground_state": {"method": "r²SCAN", "program": "dft", "energy_above_hull_meV_per_atom": 29, "magnetic_order": "antiferromagnetic"}, "notes_on_the_results": {"notes": ["At Ti and Zn, a coarser mesh of k-points may change the gradient by up to a quarter, or by 0.04 × 10²¹ V/m² where it is small.", "The remaining notes are on the crystal's structure and ground state.", "In its magnetic order, a distortion strains the crystal by up to 0.6%, which is averaged out in the structure that is given."]}, "run_times": {"this_property": ["r²SCAN single point with electric field gradients, 2 runs (8 atoms, spin-polarised): 29 s (1,372 k-points) and 51 s (2,916 k-points) on 16 vCPUs (AMD EPYC)."]}}